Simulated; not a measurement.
{"formula": "La3Zn4Sn4", "space_group": "C2/m", "property": "electric field gradients and quadrupole couplings", "method": {"name": "r²SCAN", "program": "dft", "known_error": "In our tests on 74 crystals, 83 quadrupole couplings of various elements lay typically 10% from the measured ones, and within 25% four times in five, though small ones can be far off."}, "notes": ["The gradients are for atoms at rest. Vzz is the tensor's principal value of largest size. A coupling is the size of eQVzz/h, for the isotope's tabulated quadrupole moment Q (Stone, IAEA, INDC(NDS)-0833, 2021). A site's number counts its element's sites in the structure's order.", "Spin–orbit coupling is left out, which can move the gradients at and beside Sn. In our tests it moved some heavy elements' by next to nothing, and Bi's in Bi₂Se₃ by over half."], "values": {"sites": {"La1": {"Vzz_1e21_V_per_m2": -3.67, "asymmetry": 0.72, "Vzz_axis": "at 33° to its shortest bond (to Zn)", "isotope": "139La", "quadrupole_coupling_size_MHz": 18.3, "highest_NQR_line_MHz": 3.7}, "La2": {"Vzz_1e21_V_per_m2": -3.48, "asymmetry": 0.55, "Vzz_axis": "along b", "isotope": "139La", "quadrupole_coupling_size_MHz": 17.3, "highest_NQR_line_MHz": 3.59}, "Zn1": {"Vzz_1e21_V_per_m2": 1.85, "asymmetry": 0.52, "isotope": "67Zn", "quadrupole_coupling_size_MHz": 5.47, "highest_NQR_line_MHz": 1.57}, "Zn2": {"Vzz_1e21_V_per_m2": -2.71, "asymmetry": 0.13, "isotope": "67Zn", "quadrupole_coupling_size_MHz": 7.99, "highest_NQR_line_MHz": 2.39}, "Sn1": {"Vzz_1e21_V_per_m2": 3.1, "asymmetry": 0.1}, "Sn2": {"Vzz_1e21_V_per_m2": 11.2, "asymmetry": 0.16}}}, "structure": {"cell": {"a": 27.044, "b": 4.539, "c": 4.546, "beta": 99.66}, "sites": [["La", "2a", 0, 0, 0], ["La", "4i", 0.3509, 0, 0.8354], ["Zn", "4i", 0.0954, 0, 0.4906], ["Zn", "4i", 0.2503, 0, 0.2783], ["Sn", "4i", 0.1923, 0, 0.72], ["Sn", "4i", 0.4472, 0, 0.3976]], "relaxed_in": "r²SCAN", "starting_structure": "a calculated one from the Alexandria database"}, "ground_state": {"method": "r²SCAN", "program": "dft", "energy_above_hull_meV_per_atom": 28, "magnetic_order": "none"}, "notes_on_the_results": {"notes": ["At Zn1, Zn2, Sn1 and Sn2, a coarser mesh of k-points may change the gradient by up to a quarter, or by 0.04 × 10²¹ V/m² where it is small.", "The remaining notes are on the crystal's structure and ground state.", "The crystal's relaxation began in space group P-1 with 11 atoms in the primitive cell, and ended within 0.03 Å of the higher symmetry of space group C2/m."]}, "run_times": {"this_property": ["r²SCAN single point with electric field gradients, 2 runs (11 atoms): 29 s (384 k-points) and 51 s (784 k-points) on 16 vCPUs (AMD EPYC)."]}}